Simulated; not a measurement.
{"series": "The residual resistivity of NiAl (CsCl type) with Nb on sites of Al", "what_changes": "their number", "about": "These values are gathered from the members' own records, and the series may have further members that aren't given here. A pair of members is compared in the methods that have both. The methods disagree on it if two put it in opposite orders, each by more than any stated margin, and it's otherwise too close to tell if one is within that margin. Signs are counted likewise. A percentage is null where the mean size is within the margin. Agreement between methods doesn't show that they're right.", "quantities": [{"quantity": "the residual resistivity, in µΩ·cm", "methods_and_checks": ["The Kubo–Greenwood formula on plane-wave DFT in VASP, with our own extrapolation from an added scattering rate η to none, in three random supercells of about 200 sites, with their atoms at rest after relaxations by a learned potential and then PBEsol. The cells' scatter leaves a value unsure by several per cent or more, in all the methods alike, so close members' order is unsure. We didn't calculate whether a crystal would hold so much disorder. We compared about 680 of our results with about 3 defects for each 100 sites, in PBEsol, with the dilute limit by another method and program, which they needn't match exactly. In hosts with ample carriers, about 530 defects with no spin gave a median of 0.99 times that limit, with four fifths between 0.78 and 1.22 times, and all between 0.3 and 2.5. Another 70 weak scatterers, whose limit is under 5 µΩ·cm, gave 0.8 to 2.3 times, and 34 that were run with spin 0.2 to 1.9. In semimetals and other hosts with few carriers, 46 gave 0.1 to 3.3 times. That leaves out the cases that we call unresolved and ten whose guests lay in another place, and no larger amount was compared. The functionals share these errors, so their spread is no bound on them. This method narrowly passed its lab check on crystals. r²SCAN (or PBEsol, for three with moments) was off by a factor of 1.32 on average, where our limit for passing is 1.35, against the measured residual resistivities of 21 crystals with 2 to 26% of vacancies or solutes. It gave 0.6 to 1.3 times the measured value, but 3.5 times for one nitride whose perfect crystal is unstable. It put in the right order all ten pairs that differ only in amount, and whose measured values differ by over 20%. None had interstitials or exchanged atoms, and none was of NiAl, TiN, Ru, Mo, Rh or Ir."], "members": [{"member": "2.8 for each 100 of all its sites, which is 6% of its Al sites", "note": "Its moments began parallel, and its electrons' spins never flip. Unaligned moments or spin–orbit coupling could raise the value. r²SCAN tends to overestimate metals' moments.", "PBEsol": 38.5, "r²SCAN": 36.3, "LDA": 38.9}, {"member": "6.1 for each 100 of all its sites, which is 12% of its Al sites", "note": "Its moments began parallel, and its electrons' spins never flip. Unaligned moments or spin–orbit coupling could raise the value. r²SCAN tends to overestimate metals' moments. ", "PBEsol": 74.4, "r²SCAN": 71.5, "LDA": 74.7}, {"member": "11.8 for each 100 of all its sites, which is 24% of its Al sites", "note": "Its moments began parallel, and its electrons' spins never flip. Unaligned moments or spin–orbit coupling could raise the value. r²SCAN tends to overestimate metals' moments.", "PBEsol": 114.0, "r²SCAN": 114.0, "LDA": 114.0}], "agreement": {"margin": 2.0, "all methods": {"on_each_member's_sign": {"agree": 3, "disagree": 0}, "on_each_pair's_order": {"agree": 3, "disagree": 0}}, "r²SCAN against PBEsol": {"on_each_member's_sign": {"agree": 3, "disagree": 0}, "on_each_pair's_order": {"agree": 3, "disagree": 0}, "mean_difference": -1.7, "mean_absolute_difference_as_percent_of_the_mean_size": 2.2, "mean_absolute_difference_in_changes_between_members_as_percent_of_their_mean_size": 3.8}, "LDA against PBEsol": {"on_each_member's_sign": {"agree": 3, "disagree": 0}, "on_each_pair's_order": {"agree": 3, "disagree": 0}, "mean_difference": 0.233, "mean_absolute_difference_as_percent_of_the_mean_size": 0.3, "mean_absolute_difference_in_changes_between_members_as_percent_of_their_mean_size": 0.5}}}]}